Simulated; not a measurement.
{"formula": "Ba3Ir2O7", "space_group": "I4/mmm", "property": "magnetic ordering temperature, exchange couplings and magnons", "method": {"name": "r²SCAN linear response, with a classical Monte Carlo", "program": "The DFT code and UppASD 6.0.2"}, "notes": ["These values belong to the calculated collinear order, which may well not be the real one, and another order would have others.", "The spins are turned slightly, with all the electrons free to relax, and the energy is mapped on E = −Σ J e·e over pairs of unit vectors, so a positive J favours parallel spins.", "The model leaves out anisotropy, which can hold a collinear order against a small gain.", "The Curie–Weiss temperature is much rougher than an ordering temperature, and can have the wrong sign where couplings compete.", "A coupling's neighbours are the number of such pairs that an atom of its first site has, on average.", "An element's sites are numbered as they come in the structure.", "The values leave out spin–orbit coupling.", "The remaining notes are on the crystal's structure and ground state.", "Without a U, r²SCAN can turn an insulating oxide or halide with moments into a metal.", "The magnetic orders were compared without spin–orbit coupling, which is strong on Ir, and can change which is lowest.", "r²SCAN can give a metal moments that are too large, or that the real one lacks, and can choose the wrong order."], "caution": "Some of these results are doubtful; see the notes after them.", "values": {"neel_temperature_K": null, "mean_field_temperature_K": null, "curie_weiss_temperature_K": 158, "model_keeps_the_order": false, "magnon_bandwidth_meV": null, "mean_spins_with_what_they_induce_μB": {"Ir": 0.74}, "chief_couplings": [{"pair": "Ir–Ir", "distance_Å": 4.01, "neighbours": 4, "spins": "parallel", "J_meV": 22.0}, {"pair": "Ir–Ir", "distance_Å": 4.14, "neighbours": 1, "spins": "opposed", "J_meV": 6.8}, {"pair": "Ir–Ir", "distance_Å": 5.68, "neighbours": 4, "spins": "parallel", "J_meV": -12.6}, {"pair": "Ir–Ir", "distance_Å": 5.76, "neighbours": 4, "spins": "opposed", "J_meV": -7.1}, {"pair": "Ir–Ir", "distance_Å": 7.02, "neighbours": 4, "spins": "opposed", "J_meV": 3.7}, {"pair": "Ir–Ir", "distance_Å": 7.19, "neighbours": 4, "spins": "opposed", "J_meV": 0.05}, {"pair": "Ir–Ir", "distance_Å": 8.03, "neighbours": 4, "spins": "parallel", "J_meV": 1.5}, {"pair": "Ir–Ir", "distance_Å": 11.35, "neighbours": 4, "spins": "parallel", "J_meV": 1.7}]}, "structure": {"cell": {"a": 4.014, "c": 21.484}, "sites": [["Ba", "2a", 0, 0, 0], ["Ba", "4e", 0, 0, 0.1842], ["Ir", "4e", 0, 0, 0.4037], ["O", "2b", 0, 0, 0.5], ["O", "4e", 0, 0, 0.3095], ["O", "8g", 0, 0.5, 0.0958]], "relaxed_in": "r²SCAN", "starting_structure": "a calculated one from the Alexandria database"}, "ground_state": {"method": "r²SCAN", "program": "dft", "energy_above_hull_meV_per_atom": 55, "magnetic_order": "antiferromagnetic"}, "notes_on_the_results": {"notes": ["An oxide or a halide without a gap is often a false metal, whose couplings can be far from the real crystal's.", "In this calculation it is a metal. The moment on O3 (0.12 μB) counts as induced, and not as a spin. Induced moments are by Hirshfeld's partitioning.", "All of one atom's couplings add up to: Ir +55.1 meV. In such a sum each counts as positive where it favours this order. The model fades them out between 12 and 24 Å, and each sum is of the faded ones, though the chief couplings are given whole. In the model, parallel spins lie 7.1 meV per spin above this order, with the structure held.", "Cooled in UppASD, the model ends in a spiral or canted state, 4.1 meV per spin below this order. That gain is 12.8% of the cooled state's energy. In that state the Ir–Ir pairs at 4.01 Å that are parallel in this order have a mean cosine of 0.00, and the Ir–Ir pairs at 5.68 Å that are parallel in this order have a mean cosine of −1.00.", "In a classical Monte Carlo (UppASD) the cooled state orders at 112 K, against 244 K in mean field. Since that state isn't the collinear order that was calculated, neither of its temperatures is given as a value. Couplings from small turns may not hold so far from the calculated order, so they suggest only that turning some spins would lower it. In one direction its order has next to no stiffness, since its layers or chains are hardly coupled or since couplings cancel, and a lone layer or chain of such spins never quite orders. So the Monte Carlo's figure is only an estimate: the temperature at which the order spreads across the finite sample that was simulated, or across one of its layers. Whether and where the real crystal orders would depend on its anisotropy and on quantum fluctuations, which are left out.", "The response is on a k-mesh of 576 points, with a smearing of 0.1 eV.", "A metal's distant couplings converge slowly. In our test on 142 metals of up to 16 atoms, by the force theorem, a k-mesh 1.5 times as fine, with the couplings faded out by 36 Å, changed the mean-field temperature by a median 1%. It changed those stiffnesses and magnon speeds that we would give as values by a median 3%, and one in ten by over 14%, and it reversed the order's stability against small turns in 9 of the metals.", "The remaining notes are on the crystal's structure and ground state.", "The gap with spin–orbit coupling isn't given, since it didn't pass our checks."]}, "run_times": {"this_property": ["r²SCAN single point with exchange couplings (12 atoms, 576 k-points, spin-polarised): 15 min on 8 vCPUs (Intel Xeon).", "UppASD, classical Heisenberg Monte Carlo temperature scan with the model's ground state (2 spins and 672 couplings per cell, supercells of some thousands of spins): 5.8 min on 2 vCPUs (AMD EPYC).", "Together these used 2.1 vCPU-hours."]}}